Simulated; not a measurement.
{"formula": "ThCl4", "space_group": "I4_1/amd", "property": "point defect", "of": {"defect": "O on Cl's site"}, "method": {"name": "r²SCAN+rVV10 supercell at one k-point, searched from several starting structures in PBEsol, corrected for its size, and set against HSE06's band edges", "program": "VASP 6.6.1, with our DFT code for the band edges and the permittivity, and pydefect 0.10.1 for the correction", "known_error": "Twenty-four acceptors' levels were 0.26 eV from measured ones on average, and mostly too deep; formation energies were 0.5 eV off for Schottky and Frenkel pairs, nearly all in halides, and a like calculation of neutral oxygen vacancies was 0.8 eV off."}, "notes": ["Charges from +1 to −1 were calculated, in a supercell of 50 atoms whose images lie 11.3 Å apart. There, at one mean-value k-point, away from Γ, VASP relaxed ten defect structures with PBEsol, and then, with r²SCAN+rVV10, the best at each charge that the defect held. A relaxation stops, often at its first step in the second functional, once it is predicted to gain under 4 meV more in the first or 8 meV in the second, and that gain is counted. One that runs out of steps may have up to 50 meV left. The size correction (after Kumagai and Oba) uses a static permittivity of 6.5 to 11.2 by axis.", "The remaining notes are on the crystal's structure and ground state.", "A real form can lie above another if it is made at high pressure or temperature. DFT can also misrank two forms, as r²SCAN puts rutile above anatase, and hcp Co above bcc.", "The gap of a halide in r²SCAN+rVV10 is typically 25 to 35% too narrow, by our tests.", "With spin–orbit coupling a gap in r²SCAN+rVV10 is usually too narrow, so it needn't be nearer the real one than the gap without."], "caution": "Some of these results are doubtful; see the notes after them.", "structure": {"origin_choice": 2, "cell": {"a": 8.508, "c": 7.46}, "sites": [["Th", "4a", 0, 0.75, 0.125], ["Cl", "16h", 0, 0.0629, 0.2024]], "relaxed_in": "r²SCAN+rVV10", "starting_structure": "a measured one from the Crystallography Open Database"}, "values": {"host_band_gap_eV": 5.32, "stable_charges": [1, -1], "transition_levels": [{"charges": "+1/-1", "above_valence_band_eV": 0.97, "below_conduction_band_eV": 4.34}], "formation_energy_with_fermi_level_at_valence_band_top_eV": {"+1": 1.31, "0": 2.41, "-1": 3.26}, "formation_energy_with_fermi_level_in_mid_gap_eV": 0.6, "growth_for_these_energies": {"favours_the_defect": "most", "chemical_potentials_from_elements_at_0_K_eV": {"O": -2.47, "Cl": -1.2}, "in_equilibrium_with": ["Cl₂ gas at 1000 K and 1 bar", "solid ThOCl₂ (structure by analogy)"]}}, "ground_state": {"method": "r²SCAN+rVV10", "program": "our DFT code", "energy_above_hull_meV_per_atom": 14, "magnetic_order": "none"}, "notes_on_the_results": {"notes": ["Aligned by the mean electrostatic potential, HSE06's valence-band top lies 0.52 eV below r²SCAN+rVV10's, and its conduction-band bottom 0.58 eV above r²SCAN+rVV10's, whose gap is 4.22 eV with the supercell's settings. These values leave out spin–orbit coupling, which narrows the ground state's gap by 0.13 eV. Unless it is said below, a deep level stays put while those edges move, so its depth changes by that edge's shift.", "The level (+1/−1) takes more than one electron at once (negative U), and there the charge 0 lies 0.12 eV higher.", "At a charge of −1, it has 2 Th at 2.11 to 2.20 Å and 2 Cl at 2.88 to 3.35 Å, where Cl had 2 Th at 2.72 to 2.92 Å and 2 Cl at 3.19 Å, and lies 0.6 Å off the site. At a charge of +1, it has 1 Cl at 1.75 Å and 2 Th at 2.45 Å, where Cl had 2 Th at 2.72 to 2.92 Å and 2 Cl at 3.19 Å (of which 1 Cl is now 3.92 Å away), and lies 1.7 Å off the site.", "The following capture's numbers are only for information, and aren't settled, since its level may in truth be shallow. At a charge of 0 the defect can capture an electron from the conduction-band bottom, which frees 4.46 eV. The atoms then move, by 9.0 amu^½ Å in mass-weighted distance, and give 1.46 eV to phonons, so the emission peaks at 3.00 eV. Of that relaxation, 0.26 eV is the correction for the cell's size, mostly for the ions' polarisation beyond it. The motion and its forces are only those within the cell. By the forces that set off that motion, the phonons' mean energy is 27 meV, and so the Huang–Rhys factor is 54. That makes the band 0.47 eV wide at half its height in the cold, and 0.68 eV at 300 K. The two states' parabolas cross 1.5 eV up, which is the classical barrier to capture without light. Any error in HSE06's gap passes into these energies. This capture is at the level (0/−1), 0.86 eV above the valence-band top and 4.46 eV below the conduction-band bottom. That isn't among the levels above, since the state at a charge of 0 misses being stable by 0.12 eV where it comes nearest. In that state, with one unpaired electron and 93% of the atoms' spin on two Cl, it has 2 Th at 2.06 to 2.22 Å and 2 Cl at 2.89 to 3.12 Å, where Cl had 2 Th at 2.72 to 2.92 Å and 2 Cl at 3.19 Å, and lies 0.6 Å off the site, and one Th atom has moved 0.7 Å towards the defect's site.", "Much of the conduction-band bottom lies on Th, whose 5f levels r²SCAN+rVV10 misplaces, so the defect's levels are less sure than usual.", "Cl₂ and O₂ are taken as no richer than at 1000 K and 1 bar, and all else is at 0 K. With the Fermi level less than 2.05 eV below the conduction-band bottom its energy is below zero, so it would form until it had pushed the Fermi level back.", "Only the nearest neighbours are listed, so longer bonds may be left out. HSE06 often makes so wide a gap too narrow, by a few tenths of an eV or, in the widest, by over 2 eV, so levels may lie further from one edge or both than is given, and one just inside the true gap may be missed. The edges' error also passes into the formation energies of charged states, and of those with a shallow or localised carrier.", "The remaining notes are on the crystal's structure and ground state.", "The crystal lies 14 meV per atom above another structure of this formula, one from the Materials Project in space group I4_1/a."]}, "run_times": {"this_property": ["Our DFT code, r²SCAN single point, 2 runs (10 atoms): 5 s (32 k-points) and 11 s (144 k-points) on 4 vCPUs (AMD EPYC).", "Our DFT code, r²SCAN single point with band energies, 3 runs (10 atoms, 32 k-points): from 6 s (bands at 17 k-points) to 11 s (bands at 18 k-points) on 4 vCPUs (AMD EPYC), summing to 25 s.", "Our DFT code, HSE06 single point with band energies, 2 runs (10 atoms, 3×3×3 k-mesh): 25 s (bands at 1 k-point) and 33 s (bands at 2 k-points) on 16 vCPUs (AMD EPYC).", "Our DFT code, r²SCAN single point with band energies (10 atoms, 4×4×4 k-mesh, bands at 4 k-points): 8 s on 4 vCPUs (AMD EPYC).", "Our DFT code, r²SCAN DFPT Γ-point phonons, permittivity and Born charges with their ground state (10 atoms, 32 k-points, further k-points of its own for the field's response): 18 s on 16 vCPUs (AMD EPYC).", "pydefect, finite-size charge corrections, 11 runs: 2 to 3 s each on 4 vCPUs, summing to 23 s.", "Its runs, timed or not, include those on the perfect crystal, and any on an element, but not those behind its hull of competing phases."]}}